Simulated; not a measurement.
{"formula": "Al0.867Mn0.133Sb", "space_group": "F-43m", "property": "random alloy", "of": {"alloy": "Al1-xMnxSb", "x": 0.133}, "method": {"name": "r²SCAN+rVV10 on a special quasirandom cell of 60 atoms, at 0 K and without the entropy of mixing", "program": "The DFT code, and icet 4.0 for the arrangement", "known_error": "We have no test on such alloys, and in our tests on eight alloys of two metals, the mixing energy missed the measured or fitted one by 17 meV per atom on average, and by 48 in Cu–Au."}, "notes": ["The cell's spins were started in the ferromagnetic order that was found for MnSb. No other start was tried, so a lower state may exist, and a real alloy's spins may be disordered. The mixing energy is taken from each end member's own lowest state, which for AlSb has no moments.", "In our tests on metals, r²SCAN made strong magnets' moments 14% too large on average, and gave moments to many that have no magnetic order, which can also shift a mixing energy.", "Without a U, r²SCAN's gap in a compound with moments on an open d shell can be several times too narrow, or missing.", "The cell holds only 4 Mn atoms, so it is a rough stand-in for a random alloy.", "The distances are means over each shared site's 4 nearest atoms."], "structure": {"cell": {"a": 6.162}, "sites": [[{"Al": 0.867, "Mn": 0.133}, "4a", 0, 0, 0], ["Sb", "4c", 0.25, 0.25, 0.25]], "relaxed_in": "r²SCAN+rVV10", "starting_structure": "one between the relaxed AlSb and MnSb, both begun in the structure of AlSb, which is a measured one from the Crystallography Open Database"}, "values": {"mixing_energy_meV_per_atom": 15.3, "interaction_parameter_eV_per_shared_site": 0.264, "formation_energy_eV_per_atom": -0.173, "net_spin_moment_μB_per_atom": 0.27, "mean_sizes_of_spin_moments_in_atomic_spheres_μB": {"Mn": 4.1}, "density_g_per_cm3": 4.33, "volume_Å3_per_atom": 29.24, "volume_above_vegards_law_percent": 0.1, "mean_nearest_neighbour_distances_Å": {"Al–Sb": 2.67, "Mn–Sb": 2.68}}, "ground_state": {"method": "r²SCAN+rVV10", "program": "dft", "energy_above_hull_meV_per_atom": 65}, "notes_on_the_results": {"notes": ["The cell has no gap in r²SCAN+rVV10, so HSE06 wasn't run.", "Among measured and predicted phases the hull is of AlSb (F-43m) and MnSb (P6_3/mmc), and lies 50 meV per atom below the end members in this structure, from which the mixing energy is taken.", "The mixing energy takes the end members on the cell's own k-points, and would be 15.0 meV per atom with them on their usual meshes. In our tests on small cells of metals, the k-points left errors of up to 4 meV per atom in the mixing energy.", "The structure is the supercell's average, in AlSb's symmetry, and the atoms lie up to 0.10 Å from its sites. A learned potential took the relaxation's first steps, and DFT finished it.", "The formation energy is relative to fcc Al, antiferromagnetic δ-Mn (lower in r²SCAN+rVV10 than its usual form) and rhombohedral Sb."]}, "run_times": {"this_property": ["r²SCAN+rVV10 single point, 3 runs (2 atoms): from 3 s (6×6×6 k-mesh, spin-polarised) to 8 s (9×9×9 k-mesh) on 4 vCPUs, summing to 14 s.", "r²SCAN+rVV10 relaxation (2 atoms, 6×6×6 k-mesh, 4 steps): 6 s on 4 vCPUs (Intel Xeon 6975P-C).", "r²SCAN+rVV10 single point with band energies, 2 runs (2 atoms, 6×6×6 k-mesh): 4 s (bands at 46 k-points) and 4 s (bands at 19 k-points) on 4 vCPUs (Intel Xeon 6975P-C).", "r²SCAN+rVV10+SOC single point with band energies, 2 runs (2 atoms, 5×5×5 k-mesh): 4 s (bands at 9 k-points) and 9 s (with a search for the band edges over many further k-points) on 4 vCPUs (Intel Xeon).", "The learned potential PET-OMat, first guess at the structure, which DFT may not use (2 atoms): 8 s on 4 vCPUs (AMD EPYC).", "r²SCAN+rVV10 single point, 8 runs: from 6 s (2 atoms, 6×6×6 k-mesh, spin-polarised) to 44 s (2 atoms, 1,920 k-points, spin-polarised) on 4 vCPUs, summing to 2.4 min.", "r²SCAN+rVV10 single point, 3 runs (spin-polarised): from 8 s (8 atoms, 256 k-points, light settings) to 4.3 min (60 atoms, 4×4×4 k-mesh) on 16 vCPUs (AMD EPYC), summing to 4.6 min.", "r²SCAN+rVV10 relaxation, 3 runs (2 atoms, spin-polarised): from 7 s (9×9×9 k-mesh, 2 steps) to 13 s (12×12×12 k-mesh, 4 steps) on 4 vCPUs (AMD EPYC), summing to 29 s.", "r²SCAN+rVV10 relaxation, 7 runs (spin-polarised): from 7 s (4 atoms, 432 k-points, 2 steps) to 3.6 min (60 atoms, 3×3×3 k-mesh, 4 steps) on 16 vCPUs (AMD EPYC), summing to 4.8 min.", "r²SCAN+rVV10 single point with band energies, 3 runs (2 atoms, 15×15×15 k-mesh, spin-polarised): from 8 s (bands at 11 k-points) to 15 s (bands at 132 k-points) on 4 vCPUs (AMD EPYC), summing to 34 s.", "The learned potential PET-OMat, relaxations of the shaken end members, with the choice of their supercell (60 atoms): 26 s on 4 vCPUs (AMD EPYC).", "icet and the learned potential PET-OMat, search for a special quasirandom structure, and its relaxation to start DFT from (60 atoms): 36 s on 4 vCPUs (AMD EPYC).", "Together these used 2.8 vCPU-hours.", "Of these, the runs added for a random alloy's supercell (methods run: r²SCAN+rVV10, a learned potential) used 2.8 vCPU-hours.", "A calculation may also rest on runs that weren't added for it.", "Its runs, timed or not, include those on its pure end members."]}}